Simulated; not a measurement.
{"property": "capture of carriers at a defect's level", "host": "β-Ga₂O₃", "formula": "Ga2O3", "space_group": "C2/m", "defect": "Fe on a site of Ga next to Li on a site of Ga", "symbol": "Fe_Ga–Li_Ga", "level": "(+1/0)", "lies_on": "site 1 of Ga's 2 kinds (4 O at a mean 1.84 Å in the crystal) and site 2 of Ga's 2 kinds (6 O at a mean 2.00 Å in the crystal)", "series": ["Capture at the levels of Fe_Ga–Li_Ga in β-Ga₂O₃", "Capture at the (+1/0) level of Fe_Ga in β-Ga₂O₃, alone and with a neighbouring defect", "Capture at the (+1/0) level of Li_Ga in β-Ga₂O₃, alone and with a neighbouring defect"], "method": "Every value is calculated by DFT, and not measured, in our plane-wave PAW DFT code. Each is under its method's name: the screened hybrid HSE06; DD-r²SCAN, which is r²SCAN with a share of 1/ε∞ = 0.265 of unscreened exact exchange; the middle-range hybrid HISS; or plain r²SCAN, whose gap is too narrow. The cell has 170 sites, on r²SCAN's lattice, with one mean-value k-point and smooth cutoffs centred on 510 eV (HSE06 and HISS) and 540 eV (DD-r²SCAN and r²SCAN). Each charge's start came from a search of many sites, shapes and spins in r²SCAN and HSE06, on an earlier build. HSE06 relaxed those starts. To find two states that a downhill path joins, one charge's structure is then given the other charge and relaxed. Each method relaxed both states at those spins, and followed each along the line through the minima, with closed shells kept unpolarised. Lower electronic states were searched for at both minima's structures, and not at the other points. The points take a looser SCF tolerance than the default, which moved a test's energy by under 0.2 meV. Where the carrier leaves its orbital on the defect, the difference of the two curves is extended as a straight line. Levels have Kumagai and Oba's correction (Phys. Rev. B 89, 195205), and count from that method's own band edges. The ions beyond the cell are added, as a second vibration that a point charge displaces, to the relaxation energies, Huang–Rhys factors, light, barriers and cross-sections. Cross-sections follow Alkauskas, Yan and Van de Walle (Phys. Rev. B 90, 075202), on each method's anharmonic curves. All take HSE06's electron–phonon coupling with the bands within 26 meV of the edge, uncorrected for the cell's charge, and a point charge's Sommerfeld factor at HSE06's harmonic mean mass. That analysis is by our own code. There is no spin–orbit coupling, dispersion term, vibrational entropy or narrowing of the gap by vibrations.", "lab_check": {"result": "This kind missed most of the marks that were set before it was compared with measurements. Only its levels passed. The figures are HSE06's, mostly for Si, Ge and GaN, and no gate oxide or silicon nitride was checked.", "levels": "Passed in HSE06 and DD-r²SCAN, and missed in the other two. 55 of 57 were found, and missed by 0.13 eV on average (10% of the gap), and by up to 0.67. DD-r²SCAN's missed by 0.13, HISS's by 0.18 and r²SCAN's by 0.28. Differences within a host missed by 0.14 eV, which is 90% of their mean size, though those over 0.2 eV had the right sign in 93% of pairs. The only three in oxides (Ga₂O₃ and ZnO) were all about 0.4 eV too shallow (34 to 71% of their depth). HSE06's gaps of GaN and AlN are 8% too narrow, and the other hybrids' 5 to 16% too wide. Oxides' gaps may be further off.", "relaxation_energies": "Missed. 20 were too large by 0.17 eV on average (53% of the measured mean), as an offset and not a factor, and the other hybrids' were larger still. In GaN about 0.07 eV of that comes from how the measured ones are defined. Changes within a host were good to 28%, and those over 0.1 eV had the right sign in 96% of pairs. Ten phonon energies were 37% too low, largely as they leave out the ions beyond the cell.", "light": "Missed. All 16 energies were too low, by 0.45 eV on average (17%; DD-r²SCAN's missed by 12% and HISS's by 11%) and by up to 1.3 in ZnO, though changes over 0.2 eV within a host all had the right sign. Ten widths in GaN were within 11% on average, but their order was unreliable.", "cross_sections": "Missed badly. 30 of 44 got a value. The 16 that release under three times their relaxation energy were off by a median factor of 10, and by up to 10⁵. The other 14 were off by a median factor of about 6,000, and by up to 10¹⁰ or more, nearly all too low, as were all 7 at attractive centres.", "barriers": "Missed. The cross-sections' own had a value for only 11, which missed by 0.02 eV on average, or as much as their size. Of the 16 classical barriers on the curves, 8 were under 0.1 eV, and the rest were 0.12 to 2.3 eV. So a high barrier or a small cross-section here doesn't show that the real capture is slow."}, "known_error": "A random sample, of 69 levels of 25 defects, was repeated in HSE06 in a cell about twice as large, at one k-point. In gaps over 2 eV the levels moved by 0.3% of the gap on average, the relaxation energies by 1.5% of their mean and the barriers by 5% of theirs. In narrower gaps those were 1.3%, 7% and 27%, the last mostly in a few cases. Cross-sections typically moved under twofold, but at worst by over 10⁵ (in Ge). By the later, fuller set of those repeats, about one in nine distances between the minima, and one in seven Huang–Rhys factors, moved by 10% or more. Searching 26 crossings in all coordinates changed their barriers by about 20% of their mean, and lowered 5 by over 0.1 eV. In a small cell, VASP's HSE06 repeated 172 sums of the two relaxation energies to 0.3% of their mean in the wider gaps, and to 0.5% in the narrower. In one more it ended in another electronic state, and was 55% higher. A barrier that rests on an extended curve is rough. Searching 61 defects again, with three times the random moves, found a lower state at 7 of their 183 stable charges (4%).", "definitions": "Q is the mass-weighted distance along the straight line from the higher charge's minimum (x = 0) to the lower's (x = 1). A charge's relaxation energy is its energy at the other's structure above its own minimum. Its phonon energy is from the cell's curvature along Q about that minimum, and its Huang–Rhys factor counts the phonons in its relaxation. A barrier on the curves is the least classical energy at which the two states meet, with the carrier at its band's edge. Tunnelling or a crossing off the line can make a real activation energy far lower, and a repulsive centre's field adds to it. Marcus's is (released − λ)²/4λ, for the mean relaxation energy λ, where the two are within twofold. A capture is inverted if it releases more than the final charge's relaxation energy. Light's energies are vertical ones, between the level and that band's edge. They're given where they lie in the gap and both charges keep the carrier on the defect, and don't show that it glows. A width is at half height, for a Gaussian. It takes one vibration along the line for all those in the cell, and so is narrower than they would give wherever soft and stiff ones both take part. A cross-section is for direct capture by many phonons alone, into one final structure, and is the coefficient over √(3kT/m), with the density-of-states mass. It leaves out capture through excited or hydrogen-like states, other vibrations, Auger capture and light, so a real one can be far larger. The carrier is taken to be in its band, though many oxides trap holes by themselves. A host's atom between the sites, with an empty site beside it, has sometimes just swung aside by about 1 Å, with its bonds whole. A small v is a vacancy.", "notes_with_values_in_HSE06_unless_they_name_another_method": ["In this host HSE06 traps a hole with no defect, about 0.24 eV from its band's edge. So a defect binds one only by as much as its level is deeper than that.", "Some of these results are doubtful; see the notes after them."], "band_gap_eV": {"HSE06": 4.21, "DD-r²SCAN": 5.54, "HISS": 5.39, "r²SCAN": 3.02}, "level_above_valence_band_eV": {"HSE06": 1.07, "DD-r²SCAN": 1.62, "HISS": 1.68, "r²SCAN": 0.33}, "distance_between_the_minima_u½Å": {"HSE06": 2.38, "DD-r²SCAN": 2.89, "HISS": 2.5, "r²SCAN": 2.12}, "longest_move_of_an_atom_Å": {"HSE06": 0.22, "DD-r²SCAN": 0.25, "HISS": 0.19, "r²SCAN": 0.22}, "part_of_each_relaxation_energy_from_ions_beyond_the_cell_eV": 0.3, "states": [{"charge": 1, "net_spin_μB": 6, "structure_in_HSE06": "One Fe lies on a 6-fold site of Ga, with 6 O at 1.71 to 2.13 Å. One Li lies on a 4-fold site of Ga, with 4 O at 1.85 to 1.96 Å. Those two atoms are 3.31 Å apart.", "relaxation_is_a_rough_one_from_an_extended_curve_in": "r²SCAN", "relaxation_energy_eV": {"HSE06": 1.13, "DD-r²SCAN": 1.07, "HISS": 1.38, "r²SCAN": 0.75}, "phonon_energy_meV": {"HSE06": 36, "DD-r²SCAN": 38, "HISS": 37, "r²SCAN": 33}, "Huang_Rhys_factor": {"HSE06": 27.0, "DD-r²SCAN": 24.0, "HISS": 33.0, "r²SCAN": 17.0}}, {"charge": 0, "net_spin_μB": 5, "structure_in_HSE06": "One Fe lies on a 6-fold site of Ga, with 6 O at 1.70 to 2.11 Å. One Li lies on a 4-fold site of Ga, with 4 O at 1.83 to 2.03 Å. Those two atoms are 3.40 Å apart.", "relaxation_is_a_rough_one_from_an_extended_curve_in": "DD-r²SCAN and HISS", "relaxation_energy_eV": {"HSE06": 1.26, "HISS": 1.5, "r²SCAN": 0.83}, "phonon_energy_meV": {"HSE06": 41, "DD-r²SCAN": 42, "HISS": 43, "r²SCAN": 38}, "Huang_Rhys_factor": {"HSE06": 27.0, "DD-r²SCAN": 36.0, "HISS": 32.0, "r²SCAN": 18.0}}], "electron_capture": {"reaction": "Fe_Ga–Li_Ga(+1) + e⁻ → Fe_Ga–Li_Ga(0)", "centre": "attractive", "energy_released_eV": {"HSE06": 3.14, "DD-r²SCAN": 3.92, "HISS": 3.71, "r²SCAN": 2.69}, "barrier_rests_on_an_extended_curve_in": "HSE06, DD-r²SCAN, HISS and r²SCAN", "barrier_on_the_curves_eV": {"r²SCAN": "1.3 to 2.0, by where the extension begins"}, "Marcus's_barrier_eV": {"HSE06": 0.79, "DD-r²SCAN": 1.21, "HISS": 0.89, "r²SCAN": 1.14}, "emitted_light_eV": {"HSE06": 1.88, "r²SCAN": 1.86}, "its_width_at_0_K_eV": {"r²SCAN": 0.44}, "absorbed_light_that_frees_the_carrier_eV": {"DD-r²SCAN": 4.98, "HISS": 5.09}, "doubts_on_the_cross_section": "An attractive centre often captures much faster through its hydrogen-like states.", "direct_multiphonon_cross_section_at_300_K_cm²": {"HSE06": 6.3e-22, "HISS": 1.2e-23}, "its_range_among_the_hybrids_in_decades": 1.7, "in_HSE06": {"coupling_eV_per_u½Å": 0.0039, "coupling_taken_at": "Fe_Ga–Li_Ga(0)", "Sommerfeld_factor_at_300_K": 7.7, "coefficient_at_300_K_cm³_per_s": 1.4e-14, "cross_section_cm²": {"150 K": 7.1e-23, "450 K": 6.2e-21}, "its_activation_energy_near_300_K_eV": 0.13}}, "hole_capture": {"reaction": "Fe_Ga–Li_Ga(0) + h⁺ → Fe_Ga–Li_Ga(+1)", "centre": "neutral", "energy_released_eV": {"HSE06": 1.07, "DD-r²SCAN": 1.62, "HISS": 1.68, "r²SCAN": 0.33}, "barrier_rests_on_an_extended_curve_in": "HISS and r²SCAN", "barrier_on_the_curves_eV": {"HSE06": 0.0, "HISS": 0.02, "r²SCAN": 0.07}, "Marcus's_barrier_eV": {"HSE06": 0.0, "DD-r²SCAN": 0.01, "HISS": 0.01, "r²SCAN": 0.07}, "emitted_light_eV": {"DD-r²SCAN": 0.56, "HISS": 0.3}, "absorbed_light_that_frees_the_carrier_eV": {"HSE06": 2.33, "r²SCAN": 1.16}, "doubts_on_the_cross_section": "The coupling was taken at a minimum beyond the stretch over which the curves follow one orbital, so it may be another orbital's.", "direct_multiphonon_cross_section_at_300_K_cm²": {"HSE06": 5.1e-15, "HISS": 3.2e-15, "r²SCAN": 4.1e-16}, "its_range_among_the_hybrids_in_decades": 0.2, "in_HSE06": {"coupling_eV_per_u½Å": 0.014, "coupling_taken_at": "Fe_Ga–Li_Ga(+1)", "Sommerfeld_factor_at_300_K": 1.0, "coefficient_at_300_K_cm³_per_s": 3.1e-08, "cross_section_cm²": {"150 K": 8e-15, "450 K": 3.7e-15}, "its_activation_energy_near_300_K_eV": -0.02}}, "agreement_between_methods": {"the_level_lies": {"in the gap's lower half": "HSE06, DD-r²SCAN, HISS and r²SCAN"}, "the_lower_barrier_on_the_curves_is": {"the hole's": "HSE06, DD-r²SCAN and HISS"}, "the_electron's_capture_is": {"inverted": "HSE06, DD-r²SCAN, HISS and r²SCAN"}, "the_hole's_capture_is": {"not inverted": "HSE06 and r²SCAN", "inverted": "DD-r²SCAN and HISS"}, "range_of_λ_among_the_hybrids_as_percent_of_its_mean": 19}, "atoms_in_HSE06": {"orbital_that_takes_the_carrier": "By Löwdin's projections at x = 0.5 and one k-point, which can make like atoms differ, it has 72% on O5 (mostly p) and 11% on O11 (mostly p), and 2% on the half of the atoms that is furthest from the defect.", "columns": "atom | place at x = 0, in Å from the defect's middle | move to x = 1, in Å | moments at x = 0 and 1, in μB | Bader charges likewise", "nearest_atoms": ["O1 | 0.26 0.60 0.45 | 0.00 0.00 0.00 | 0.12 0.12 | -1.03 -1.00", "O2 | 1.28 0.76 -2.84 | -0.01 0.00 -0.01 | 0.00 0.00 | -1.37 -1.37", "O3 | -1.91 -0.75 1.12 | -0.01 0.00 0.00 | 0.08 0.08 | -1.27 -1.28", "O4 | -1.12 -0.77 -1.88 | -0.01 -0.01 0.01 | 0.76 0.78 | -0.83 -0.82", "O5 | -1.12 2.28 -1.82 | -0.06 -0.01 0.09 | 0.79 0.00 | -0.82 -1.37", "O6 | 0.29 -2.27 0.29 | 0.00 0.01 0.01 | 0.14 0.13 | -1.28 -1.28", "O7 | 1.84 -0.74 2.15 | 0.02 0.00 0.01 | 0.04 0.05 | -1.28 -1.29", "O8 | -0.20 -2.18 2.83 | 0.01 -0.01 0.00 | 0.00 0.00 | -1.28 -1.29", "O9 | -0.20 0.81 2.95 | 0.00 -0.01 -0.01 | 0.07 0.06 | -1.32 -1.32", "Ga1 | -0.09 3.83 -1.44 | -0.10 -0.10 -0.02 | 0.01 0.00 | 1.98 1.97", "O10 | -0.60 -0.76 -4.28 | 0.01 0.00 -0.02 | 0.14 0.13 | -1.26 -1.27", "O11 | -0.60 2.29 -4.29 | 0.05 0.00 -0.22 | 0.12 0.00 | -1.28 -1.33", "Ga2 | -3.12 2.29 -2.11 | 0.13 0.00 0.05 | 0.01 0.00 | 2.05 2.04", "O12 | -2.90 3.81 -3.48 | 0.01 0.03 -0.01 | 0.00 0.00 | -1.34 -1.35", "O13 | -4.97 2.29 -2.76 | 0.05 0.00 0.00 | 0.00 0.00 | -1.35 -1.34"]}, "curves_in_HSE06": {"columns": "x | Q in u½Å | the cell's energy in eV above its own minimum, of Fe_Ga–Li_Ga(+1) | of Fe_Ga–Li_Ga(0). Brackets mark a point that the curve leaves out, as one charge's electrons are changing their state there or before it, and a dash one that wasn't obtained.", "points": ["-1.69 | -4.02 | 2.609 | –", "-1.25 | -2.97 | 1.405 | –", "-0.82 | -1.95 | 0.603 | –", "-0.40 | -0.95 | 0.142 | (1.331)", "0.00 | 0.00 | 0.000 | (0.964)", "0.25 | 0.60 | 0.055 | 0.600", "0.50 | 1.19 | 0.218 | 0.274", "0.75 | 1.79 | 0.483 | 0.070", "1.00 | 2.38 | 0.829 | 0.000", "1.35 | 3.22 | (1.304) | 0.150", "1.70 | 4.05 | – | 0.615", "2.05 | 4.87 | – | 1.418", "2.39 | 5.69 | – | 2.623"]}, "host_crystal": {"primitive_cell_Å": ["0.0000 3.0398 0.0000", "-1.3888 0.0000 5.6410", "6.1283 -1.5199 0.0022"], "supercell_matrix": [[-2, -2, -1], [-4, 1, 0], [1, -1, -2]], "nearest_image_Å": 12.6, "means_over_directions_in_r²SCAN": {"optical_permittivity": 3.78, "static_permittivity": 11.0, "mean_longitudinal_optical_phonon_meV": 80}, "masses_of_one_band_and_valley_in_HSE06": {"electron": {"density_of_states": 0.27, "harmonic_mean": 0.27}, "hole": {"density_of_states": 3.7, "harmonic_mean": 3.6}}}, "notes_on_the_results": {"notes_with_values_in_HSE06_unless_they_name_another_method": ["In r²SCAN the search's lowest Fe_Ga–Li_Ga(+1) had a net spin of 4 μB, but that method's values here are at HSE06's spin.", "In r²SCAN the search's lowest Fe_Ga–Li_Ga(0) had a net spin of 3 μB, but that method's values here are at HSE06's spin.", "In HSE06 the carrier changes its orbital on the defect between the minima. The curves keep to one orbital, so barriers beyond that change are less sure.", "In DD-r²SCAN an atom ended over 0.25 Å from its start, so the values are for another structure than HSE06's.", "In DD-r²SCAN and HISS Fe_Ga–Li_Ga(0) changes its electronic state on the way to the conduction band, probably as its remaining hole hops to the carrier's atom. Its curve is extended from before that change.", "In r²SCAN the range of the electron's barrier includes an extension from a point at which two orbitals seem to mix, which tends to be too high."]}, "run_times": ["HSE06 relaxation and search for lower electronic states in our DFT code, 3 runs (170 atoms): 43 to 65 s each on one H100.", "HSE06 in our DFT code: both charges' relaxations, the points of both curves, and the searches for lower electronic states (170 atoms): 291 s on one H100.", "HSE06 relaxation of the perfect supercell, and band edges in the primitive cell, in our DFT code (170 atoms): 19 s on one H200.", "HSE06 electron–phonon couplings with the band edges in our DFT code (170 atoms): 201 s on one H100.", "DD-r²SCAN in our DFT code: both charges' relaxations, the points of both curves, and the searches for lower electronic states (170 atoms): 516 s on one H100.", "DD-r²SCAN relaxation of the perfect supercell, and band edges in the primitive cell, in our DFT code (170 atoms): 17 s on one H200.", "HISS in our DFT code: both charges' relaxations, the points of both curves, and the searches for lower electronic states (170 atoms): 406 s on one H100.", "HISS relaxation of the perfect supercell, and band edges in the primitive cell, in our DFT code (170 atoms): 51 s on one H200.", "r²SCAN in our DFT code: both charges' relaxations, the points of both curves, and the searches for lower electronic states (170 atoms): 3,034 s on 32 vCPUs (AMD EPYC 9755).", "r²SCAN relaxation of the perfect supercell, and band edges in the primitive cell, in our DFT code (170 atoms): 20 s on 32 vCPUs (AMD EPYC)."]}